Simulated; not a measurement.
{"formula": "Na8HfSb4", "space_group": "Fd-3m", "property": "relaxed structure and formation energy", "method": {"name": "r²SCAN+rVV10", "program": "dft"}, "notes": ["A learned potential took the relaxation's first steps, and DFT finished it. No distortion of lower symmetry was looked for, except any that an order of spins or orbitals brings, so the crystal may be unstable against one.", "The values with spin–orbit coupling rest on a further run, with no atom moved. All the others leave it out.", "The hull is built from a list of measured and predicted phases of these elements, in the same method. Most of those were relaxed by a learned potential and then loosely by DFT, which in a few left the potential's cell as it was.", "In our tests the cohesive energies of 22 transition metals missed by 0.4 eV per atom on average, and a compound carries its elements' errors in proportion.", "A label such as Na1 counts that element's sites, in the structure's order.", "The formation energy is relative to bcc Na, hcp Hf and rhombohedral Sb.", "Our list of phases has no other structure of this formula, so none was compared.", "The gap in r²SCAN+rVV10 is typically 20 to 30% too narrow, by our tests.", "With spin–orbit coupling a gap in r²SCAN+rVV10 is usually too narrow, so it needn't be nearer the real one than the gap without."], "caution": "Some of these results are doubtful; see the notes after them.", "structure": {"origin_choice": 2, "cell": {"a": 14.67}, "sites": [["Na", "16c", 0, 0, 0], ["Na", "48f", 0.4012, 0.125, 0.125], ["Hf", "8a", 0.125, 0.125, 0.125], ["Sb", "32e", 0.2345, 0.2345, 0.2345]], "relaxed_in": "r²SCAN+rVV10", "before_relaxation": {"source": "a guess, made by putting other elements into another crystal's structure, and relaxing or resizing it with learned potentials", "space_group": "Fd-3m", "origin_choice": 2, "cell": {"a": 14.713}, "sites": [["Na", "16c", 0, 0, 0], ["Na", "48f", 0.3992, 0.125, 0.125], ["Hf", "8a", 0.125, 0.125, 0.125], ["Sb", "32e", 0.2349, 0.2349, 0.2349]]}}, "values": {"formation_energy_eV_per_atom": -0.585, "energy_above_hull_meV_per_atom": 0, "cohesive_energy_eV_per_atom": 2.66, "band_gap_eV": 1.73, "gap_is_direct": true, "least_direct_gap_eV": 1.73, "density_g_per_cm3": 3.57, "volume_Å3_per_atom": 30.36, "magnetic_order": "none", "formation_energy_with_spin_orbit_eV_per_atom": -0.586, "band_gap_with_spin_orbit_eV": 1.53, "least_direct_gap_with_spin_orbit_eV": 1.53, "dimensions_of_bonding": 3, "is_polar": false, "nearest_neighbours_Å": {"Hf–Sb": 2.78, "Na–Sb": 3.16, "Na–Hf": 3.18}, "neighbours": {"Na1": "2 Hf at 3.18 Å, 6 Na at 3.41 Å and 6 Sb at 3.46 Å", "Na2": "4 Sb (2 at 3.16 and 2 at 3.34 Å) and 6 Na (2 at 3.41 and 4 at 3.71 Å)", "Hf": "4 Sb at 2.78 Å and 4 Na at 3.18 Å", "Sb": "1 Hf at 2.78 Å and 9 Na (3 at 3.16, 3 at 3.34 and 3 at 3.46 Å)"}, "lowest_mixture_of_other_formulas": [{"formula": "Na5HfSb3", "space_group": "P2_1/c", "share_of_atoms": 0.692, "formation_energy_eV_per_atom": -0.578, "structure_is_by_analogy": true}, {"formula": "Na3Sb", "space_group": "P6_3/mmc", "share_of_atoms": 0.308, "formation_energy_eV_per_atom": -0.56, "structure_is_from": "the Materials Project"}], "energy_above_that_mixture_meV_per_atom": -12}, "notes_on_the_results": {"notes": ["The relaxed crystal is itself among the listed phases, one built by analogy with a form of Na₈TiAs₄.", "No moments survive from a start with parallel spins.", "The band gap is direct, at Γ.", "Its band edges weren't searched for again with spin–orbit coupling, so its gap with that may be too wide."], "on_the_method": {"known_error": "On compounds with a large volume per atom in our tests, it missed measured formation enthalpies by 0.06 eV per atom and volumes by 1.7% on average. Its competing phases and elements may have used any of our builds. Put on one zero, their energies agreed within 0.13 meV per atom in nine of ten, but about one magnetic run in fifty ended in another state."}}, "run_times": {"relaxation_and_ground_state": ["The learned potential PET-MAD, first guess at the structure, which DFT may not use (26 atoms): 9 s on 4 vCPUs (Intel Xeon).", "r²SCAN+rVV10 single point, 2 runs (26 atoms): 16 s (2×2×2 k-mesh) and 31 s (16 k-points, spin-polarised) on 4 vCPUs (Intel Xeon).", "r²SCAN+rVV10 single point (26 atoms, 4×4×4 k-mesh): 6 s on 16 vCPUs (AMD EPYC).", "r²SCAN+rVV10 relaxation (26 atoms, 16 k-points, 5 steps): 30 s on 16 vCPUs (Intel Xeon).", "r²SCAN+rVV10 single point with band energies (26 atoms, 16 k-points, bands at 8 k-points): 14 s on 16 vCPUs (Intel Xeon).", "r²SCAN+rVV10 single point with band energies (26 atoms, 16 k-points, bands at 2 k-points): 20 s on 4 vCPUs (Intel Xeon).", "r²SCAN+rVV10+SOC single point with band energies (26 atoms, 2×2×2 k-mesh, bands at 6 k-points): 23 s on 16 vCPUs (Intel Xeon).", "Together these used 25 vCPU-minutes."]}}